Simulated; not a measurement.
{"material": "amorphous Si₃₇B₃₅H₂₈ at 2.081 g/cm³", "family": "covalent amorphous films", "design": {"base": "Si", "second": "H", "second_percent": 28, "third": "B", "third_percent": 35, "fourth": null, "fourth_percent": 0, "packing": 96}, "nominal_atomic_percent": {"B": 35.0, "H": 28.0, "Si": 37.0}, "method": "One cell of this glass, which learned potentials quenched from the melt and DFT then relaxed. One cell's values scatter about the glass's. Springs hindered gas molecules from forming while it was hot, and where there is Si they also hinder any O from bonding to C or H. The density is an input. So fast a quench leaves far more dangling bonds than a real film has, and the composition may really crystallise or unmix. VASP then calculated the cells in r²SCAN+rVV10 at one k-point, without spin. A cell counts as relaxed if no force is over 0.15 eV/Å. A learned potential proposes how the ions follow a strain or a field, and directions in which it slides are pinned. That can leave one cell's modulus a fifth too high. The moduli are Voigt's averages, an upper bound. Neighbours are counted within 0.4 Å of the sum of their covalent radii but not across four-membered rings, and their means are over the atoms other than hydrogen. The mean bond length averages each kind of bond's median, and leaves out bonds to hydrogen. The formation energy is from the elements' crystals and molecules, whose runs had their own cutoff and k-meshes, with no correction. The electrons' responses are plain r²SCAN's. The spectrum is of independent electrons on a finer mesh, with the empty bands raised by HSE06's shift. The index is at 633 nm, from ε∞ in a finite field, with that spectrum's dispersion. A defect's absorption can pull a cell's index below √ε∞.", "check_against_measurements": {"summary": "Against measurements on deposited films, at their measured densities, this method's mean error, and its root-mean-square error in a change, were: Young's modulus 15% high and 31% (9 cases, and 4 with no value); index 31% high and 76% (10 cases, and 7 with no value); dielectric constant κ 4% low and 23% (13 cases, and 1 with no value). Over amorphous materials of all sorts, they were 1% high and 2% for 50 bond lengths, and 1% high and 13% for 53 coordination numbers. The index did no better than predicting no change. No formation energy or thermal conductivity was compared.", "properties": {"Young's modulus": {"bar": "missed, with an error in a change of 31%, against a bar of 22% and 143% for predicting no change", "least_change_taken_as_resolved": "37%"}, "dielectric constant κ": {"bar": "missed, with an error in a change of 23%, against a bar of 15% and 40% for predicting no change", "least_change_taken_as_resolved": "27%"}, "mean bond length": {"bar": "missed, with an error in a change of 2.7% among films, against a bar of 2% and 22% for predicting no change", "least_change_taken_as_resolved": "4%"}, "mean coordination number": {"bar": "missed, with an error in a change of 13% (15% among films), against a bar of 10% and 69% for predicting no change", "least_change_taken_as_resolved": "17%"}}, "failed": {"refractive index": "an error in a change of 76%, against a bar of 3.5% and 18% for predicting no change"}}, "atoms_in_the_cell": {"B": 43, "H": 35, "Si": 46}, "density_g_per_cm3": 2.081, "youngs_modulus_gpa": 101.364, "mean_coordination": 5.0, "mean_bond_length_angstrom": 2.019, "formation_energy_ev_per_atom": 0.134, "pressure_gpa": 4.421, "static_dielectric_constant": 11.757, "refractive_index": 3.207, "bulk_modulus_gpa": 76.733, "shear_modulus_gpa": 39.601, "electronic_dielectric_constant": 9.878, "hse06_gap_between_levels_at_gamma_ev": 0.952, "failures": [], "structure_from_the_learned_potential": {"cubic_cell_side_angstrom": 11.266, "positions_angstrom": {"B": [[6.663, 7.24, 7.984], [0.799, 5.931, 7.841], [4.921, 4.965, 8.276], [7.457, 1.554, 2.336], [6.414, 4.641, 9.211], [9.419, 9.296, 8.36], [9.274, 0.822, 4.834], [10.189, 10.223, 9.618], [10.936, 1.411, 7.255], [1.434, 4.538, 3.237], [8.515, 10.807, 9.031], [7.954, 6.175, 7.336], [6.513, 6.423, 6.437], [3.882, 0.944, 9.675], [3.024, 10.862, 0.926], [9.271, 1.841, 7.38], [7.458, 6.066, 8.981], [7.183, 4.816, 6.476], [4.275, 9.371, 10.056], [8.585, 1.425, 8.941], [0.048, 10.997, 6.817], [8.483, 10.234, 7.274], [9.565, 0.272, 6.396], [3.266, 10.545, 9.253], [4.053, 1.799, 6.054], [5.283, 0.697, 10.699], [2.123, 7.161, 4.156], [3.745, 1.152, 0.202], [5.54, 10.218, 10.929], [5.725, 6.259, 9.149], [4.985, 10.847, 9.374], [10.227, 1.989, 8.824], [7.787, 4.614, 8.105], [2.701, 9.712, 10.814], [2.852, 5.658, 3.394], [4.729, 11.143, 0.873], [9.756, 0.618, 9.894], [8.107, 0.579, 7.539], [10.018, 9.755, 6.727], [1.742, 5.554, 4.631], [5.121, 6.548, 7.504], [4.158, 9.56, 0.542], [5.4, 5.099, 6.574]], "H": [[4.126, 2.991, 6.071], [6.168, 1.48, 10.703], [7.011, 0.814, 7.142], [2.759, 7.862, 8.762], [5.261, 6.719, 10.137], [2.417, 10.86, 1.945], [3.927, 1.213, 7.08], [4.625, 4.878, 5.715], [8.949, 2.777, 6.74], [5.438, 3.657, 4.367], [10.87, 5.998, 7.802], [5.545, 9.532, 6.555], [6.605, 7.093, 5.356], [3.781, 1.892, 8.971], [7.757, 4.316, 5.56], [5.639, 10.823, 8.391], [6.609, 9.763, 11.151], [7.639, 10.445, 9.729], [9.694, 0.84, 11.058], [9.731, 5.067, 10.161], [5.298, 11.118, 2.002], [4.447, 8.326, 9.561], [1.688, 8.499, 1.568], [3.848, 4.583, 8.598], [2.782, 10.331, 8.187], [7.752, 2.05, 9.498], [4.207, 7.244, 7.218], [9.049, 8.211, 8.638], [6.769, 8.401, 8.127], [4.832, 7.055, 4.616], [7.564, 9.683, 6.794], [3.834, 5.228, 3.942], [9.013, 6.578, 6.99], [8.782, 4.034, 8.343], [2.279, 3.694, 9.239]], "Si": [[10.504, 10.882, 1.839], [7.629, 9.404, 3.962], [1.698, 7.669, 7.764], [1.281, 8.341, 0.001], [0.719, 2.64, 6.063], [5.512, 1.369, 2.61], [3.908, 2.626, 1.501], [6.14, 4.508, 3.385], [0.2, 1.698, 2.103], [10.298, 6.781, 2.334], [11.264, 9.895, 3.736], [6.118, 3.406, 7.574], [6.97, 7.958, 2.244], [8.855, 7.731, 0.819], [9.694, 8.731, 5.02], [8.167, 2.683, 0.871], [7.316, 6.377, 3.961], [11.125, 4.626, 4.637], [5.335, 0.894, 4.877], [10.236, 2.393, 4.033], [1.49, 4.785, 6.41], [4.122, 8.255, 4.144], [2.122, 2.674, 2.965], [0.32, 5.042, 1.642], [0.893, 8.013, 2.905], [1.737, 6.045, 0.055], [6.887, 4.311, 11.119], [1.345, 4.844, 9.393], [1.406, 10.712, 5.344], [10.729, 3.622, 9.854], [3.524, 6.136, 1.541], [8.58, 0.047, 3.055], [8.192, 3.413, 3.09], [7.532, 1.69, 4.536], [2.42, 1.5, 4.946], [0.175, 9.411, 8.14], [5.602, 9.868, 5.114], [4.641, 8.144, 1.844], [2.216, 8.518, 5.624], [10.413, 9.329, 0.097], [10.43, 3.215, 0.784], [9.575, 6.417, 4.502], [8.454, 5.984, 10.646], [5.142, 4.554, 1.305], [0.348, 0.445, 8.973], [2.094, 0.406, 10.509]]}}, "structure_relaxed_by_dft": {"cubic_cell_side_angstrom": 11.266, "positions_angstrom": {"B": [[6.631, 7.286, 7.994], [0.835, 5.912, 7.832], [4.95, 4.923, 8.194], [7.378, 1.502, 2.318], [6.433, 4.638, 9.164], [9.418, 9.265, 8.392], [9.25, 0.838, 4.852], [10.152, 10.207, 9.681], [10.96, 1.393, 7.253], [1.347, 4.544, 3.279], [8.513, 10.794, 9.042], [7.978, 6.276, 7.36], [6.549, 6.473, 6.416], [3.915, 0.952, 9.592], [2.972, 10.87, 0.852], [9.29, 1.857, 7.409], [7.441, 6.121, 9.0], [7.282, 4.895, 6.473], [4.342, 9.371, 10.03], [8.588, 1.439, 8.93], [0.08, 10.982, 6.864], [8.48, 10.216, 7.3], [9.578, 0.264, 6.418], [3.328, 10.514, 9.182], [3.949, 1.768, 6.043], [5.274, 0.736, 10.67], [2.188, 7.189, 4.172], [3.712, 1.193, 0.132], [5.558, 10.27, 10.936], [5.685, 6.24, 9.111], [5.04, 10.857, 9.348], [10.214, 1.982, 8.847], [7.855, 4.687, 8.112], [2.731, 9.682, 10.755], [2.698, 5.754, 3.23], [4.678, 11.199, 0.851], [9.717, 0.598, 9.928], [8.124, 0.552, 7.523], [10.025, 9.69, 6.773], [2.207, 5.419, 4.683], [5.12, 6.535, 7.456], [4.16, 9.582, 0.511], [5.481, 5.102, 6.521]], "H": [[4.09, 2.95, 6.162], [6.149, 1.535, 10.703], [7.03, 0.789, 7.129], [2.793, 7.878, 8.82], [5.168, 6.655, 10.102], [2.346, 10.882, 1.867], [3.83, 1.083, 7.017], [4.743, 4.874, 5.627], [8.992, 2.816, 6.787], [5.41, 3.602, 4.33], [10.903, 6.024, 7.793], [5.53, 9.499, 6.581], [6.631, 7.191, 5.354], [3.82, 1.882, 8.862], [7.895, 4.437, 5.553], [5.724, 10.834, 8.384], [6.629, 9.844, 11.231], [7.634, 10.429, 9.731], [9.676, 0.84, 11.096], [9.761, 5.243, 10.269], [5.183, 11.11, 2.017], [4.561, 8.329, 9.543], [1.709, 8.524, 1.61], [3.867, 4.514, 8.473], [2.863, 10.272, 8.109], [7.754, 2.082, 9.474], [4.183, 7.211, 7.156], [9.05, 8.184, 8.703], [6.697, 8.45, 8.18], [4.819, 7.018, 4.526], [7.566, 9.651, 6.815], [3.462, 5.2, 4.207], [9.038, 6.722, 7.058], [8.896, 4.17, 8.406], [2.287, 3.687, 9.31]], "Si": [[10.481, 10.886, 1.885], [7.613, 9.407, 4.001], [1.74, 7.639, 7.825], [1.292, 8.329, 0.021], [0.85, 2.593, 6.138], [5.423, 1.356, 2.609], [3.853, 2.63, 1.48], [6.17, 4.475, 3.401], [0.129, 1.716, 2.067], [10.331, 6.802, 2.383], [11.216, 9.921, 3.795], [6.237, 3.392, 7.497], [6.975, 7.948, 2.288], [8.852, 7.734, 0.886], [9.676, 8.686, 5.06], [8.068, 2.593, 0.809], [7.325, 6.346, 3.99], [11.08, 4.498, 4.67], [5.27, 0.878, 4.878], [10.142, 2.421, 3.999], [1.46, 4.769, 6.385], [4.142, 8.266, 4.087], [2.039, 2.682, 2.911], [0.273, 5.048, 1.658], [0.914, 8.067, 2.965], [1.713, 6.028, 0.08], [6.868, 4.286, 11.074], [1.344, 4.842, 9.405], [1.411, 10.704, 5.359], [10.73, 3.595, 9.869], [3.592, 6.133, 1.474], [8.534, 0.027, 3.065], [8.176, 3.378, 3.0], [7.485, 1.674, 4.546], [2.385, 1.469, 4.852], [0.14, 9.331, 8.166], [5.571, 9.861, 5.144], [4.658, 8.163, 1.804], [2.18, 8.482, 5.655], [10.418, 9.32, 0.159], [10.313, 3.252, 0.802], [9.607, 6.392, 4.531], [8.429, 6.012, 10.687], [5.163, 4.512, 1.309], [0.284, 0.395, 8.989], [2.141, 0.368, 10.391]]}}, "run_times": ["melt and quenches on learned NEPs in LAMMPS, and an anneal on PET-MAD-S 1.6, 6 runs (123 to 124 atoms): 3,327 to 12,253 s each on 4 vCPUs (AMD EPYC, Intel Xeon).", "r²SCAN+rVV10 relaxation in VASP, 6 runs (123 to 124 atoms): 382 to 708 s each on 16 vCPUs (AMD EPYC, Intel Xeon).", "r²SCAN response to a field in VASP, 4 runs (123 to 124 atoms): 890 to 1,512 s each on 16 vCPUs (AMD EPYC, Intel Xeon).", "r²SCAN+rVV10 force constants in VASP, 3 runs (123 to 124 atoms): 421 to 599 s each on 16 vCPUs (AMD EPYC, Intel Xeon).", "r²SCAN+rVV10 elastic constants in VASP, 6 runs (123 to 124 atoms): 667 to 4,005 s each on 16 vCPUs (AMD EPYC).", "HSE06 levels in VASP, 4 runs (123 to 124 atoms): 74 to 81 s each on 16 vCPUs (AMD EPYC).", "r²SCAN optical spectrum in VASP, 4 runs (123 to 124 atoms): 246 to 402 s each on 16 vCPUs (AMD EPYC).", "r²SCAN+rVV10 force constants in VASP, with no result: 348 s on 16 vCPUs (AMD EPYC)."]}